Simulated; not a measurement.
{"formula": "PuHIBr", "space_group": "R3m", "property": "a calculation that gave no result", "of": {"calculation": "a calculation of field gradients", "settings": {"element": "Br", "spin_orbit": false}}, "method": {"name": "a calculation of field gradients, for the crystal as relaxed in r²SCAN+rVV10", "program": "dft"}, "notes": ["The remaining notes are on the crystal's structure and ground state.", "A partly filled 5f shell has several states in r²SCAN, and a calculation can end in one that is up to 0.1 eV per atom above the lowest, with another gap and another ranking of the magnetic orders.", "r²SCAN puts the filled 5f levels of plutonium too high and the empty ones too low, so the real gap may be much wider than r²SCAN's, as it was by 1.5 to 2 eV in our tests of three dioxides. Spin–orbit coupling, which is left out, splits the 5f bands of plutonium, and may change the band gap markedly.", "r²SCAN+rVV10 can choose the wrong magnetic order, or give one to a crystal that really has none."], "caution": "The crystal's structure or ground state is in some doubt; see the notes after the results.", "structure": {"cell": {"a": 4.004, "c": 22.112}, "sites": [["Pu", "3a", 0, 0, 0], ["H", "3a", 0, 0, 0.3315], ["I", "3a", 0, 0, 0.5681], ["Br", "3a", 0, 0, 0.7527]], "relaxed_in": "r²SCAN+rVV10", "starting_structure": "a calculated one from the Alexandria database"}, "ground_state": {"method": "r²SCAN+rVV10", "program": "dft", "energy_above_hull_meV_per_atom": 3, "magnetic_order": "antiferromagnetic"}, "notes_on_the_results": {"notes": ["The electrons settled in another state when they were calculated again.", "The remaining notes are on the crystal's structure and ground state.", "The ground state's moments on plutonium are the spins alone, without the orbital moments that spin–orbit coupling brings. The real moments on plutonium, and their order, may be quite different, or they may vanish.", "In its magnetic order, a distortion strains the crystal by up to 0.2% and shifts atoms by up to 0.01 Å, which is averaged out in the structure that is given."]}, "run_times": {"this_calculation": ["r²SCAN+rVV10 single point with electric field gradients, 3 runs (8 atoms, 256 k-points, spin-polarised): 75 to 90 s each on 16 vCPUs (Intel Xeon), summing to 4.1 min."]}}